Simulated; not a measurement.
{"formula": "Sn0.881Ti0.119O2", "space_group": "P4_2/mnm", "property": "random alloy", "of": {"alloy": "Sn1-xTixO2", "x": 0.119}, "method": {"name": "r²SCAN on a special quasirandom cell of 126 atoms, at 0 K and without the entropy of mixing; the gap is HSE06's without spin–orbit coupling, self-consistent on one k-point, plus what a dense mesh adds in the end members, and with degenerate band edges averaged", "program": "The DFT code, and icet 4.0 for the arrangement", "known_error": "In our tests on seven alloys with a gap and no moments, whose interaction parameters were between 0 and 0.25 eV, those lay 0.03 eV from measured or fitted values on average, usually above."}, "notes": ["In our tests two codes' mixing energies differed by up to 1.3 meV per atom, which here would be 0.04 eV in the interaction parameter.", "The distances are means over each shared site's 6 nearest atoms.", "The TiO₂ on the hull lies 14 meV per atom below its usual form, which is in space group P4_2/mnm (COD 9001681).", "Our list of phases has no other structure of this formula, so none was compared."], "caution": "Some of these results are doubtful; see the notes after them.", "structure": {"cell": {"a": 4.74, "c": 3.175}, "sites": [[{"Sn": 0.881, "Ti": 0.119}, "2a", 0, 0, 0], ["O", "4f", 0.3057, 0.3057, 0]], "relaxed_in": "r²SCAN", "starting_structure": "one between the relaxed SnO2 and TiO2, both begun in the structure of SnO2, which is a measured one from the Crystallography Open Database"}, "values": {"band_gap_eV": null, "end_members_gaps_in_this_structure_eV": {"SnO2": 2.84, "TiO2": 3.38}, "mixing_energy_meV_per_atom": 11.8, "interaction_parameter_eV_per_shared_site": 0.336, "formation_energy_eV_per_atom": -2.029, "density_g_per_cm3": 6.62, "volume_Å3_per_atom": 11.89, "volume_above_vegards_law_percent": 0.1, "mean_nearest_neighbour_distances_Å": {"Sn–O": 2.06, "Ti–O": 1.98}}, "ground_state": {"method": "r²SCAN", "program": "dft", "energy_above_hull_meV_per_atom": 12}, "notes_on_the_results": {"notes": ["Its gap in HSE06 has no value. Taken as they stand, this cell's levels give 3.28 eV, but that is 0.4 eV above the line between the end members' gaps, and so small a cell probably lacks the clusters that would narrow it.", "By a learned potential, TiO2 would distort in this structure and gain 1 meV per atom. Its energy and volume leave that out, while the alloy's cell was free to distort, so the mixing energy may be too low, and the departure from Vegard's law may be the distortion's.", "The structure is the supercell's average, in SnO2's symmetry, and the atoms lie up to 0.11 Å from its sites. A learned potential took the relaxation's first steps, and DFT finished it.", "The formation energy is relative to grey Sn, ω-Ti (lower in r²SCAN than its usual form) and O₂ molecules."]}, "run_times": {"this_property": ["r²SCAN single point, 8 runs (6 atoms): from 2 s (72 k-points) to 9 s (576 k-points) on 4 vCPUs, summing to 50 s.", "r²SCAN relaxation, 4 runs (6 atoms): from 2 s (90 k-points, 2 steps) to 19 s (72 k-points, 8 steps) on 4 vCPUs, summing to 31 s.", "r²SCAN relaxation (126 atoms, 2×2×2 k-mesh, 6 steps): 13 min on 16 vCPUs (AMD EPYC).", "r²SCAN single point with band energies, 6 runs (6 atoms): from 2 s (144 k-points, bands at 13 k-points) to 5 s (21 k-points, bands at 4 k-points) on 4 vCPUs, summing to 20 s.", "r²SCAN single point with band energies (126 atoms, 1 k-point, bands at 1 k-point): 75 s on 16 vCPUs (AMD EPYC).", "r²SCAN+SOC single point with band energies, 3 runs (6 atoms): from 8 s to 18 s (both of those: 21 k-points, bands at 4 k-points) on 4 vCPUs, summing to 36 s.", "The learned potential PET-MAD, relaxations of the shaken end members, with the choice of their supercell (126 atoms): 76 s on 4 vCPUs (Intel Xeon).", "HSE06 single point with band energies, 4 runs (6 atoms, bands at 4 k-points): from 22 s (175 k-points) to 27 s (21 k-points) on 16 vCPUs, summing to 1.7 min.", "icet and the learned potential PET-MAD, search for a special quasirandom structure, and its relaxation to start DFT from (126 atoms): 46 s on 4 vCPUs (Intel Xeon).", "HSE06 single point with unfolded bands (126 atoms, 1 k-point, bands at 1 k-point): 21 min on 16 vCPUs (Intel Xeon).", "Together these used 10 vCPU-hours.", "Of these, the runs added for a random alloy's supercell used 10 vCPU-hours.", "Its runs, timed or not, include those on its pure end members."]}}